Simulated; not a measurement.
{"formula": "C15H19NO3S", "space_group": "P-1", "property": "refractive index and optical absorption", "method": {"name": "r²SCAN+rVV10 by independent particles, moved to HSE06's gap, without excitons, local fields, phonons or spin–orbit coupling", "program": "dft", "known_error": "In our tests on three crystals of molecules or rare-gas atoms the refractive index was 6 to 9% too high, partly because their relaxed cells are denser than the measured ones."}, "notes": ["Local fields, which are strong in a molecule or a molecular ion, would lower the index most along its bonds, and can halve the birefringence, though they hardly changed a carbonate's.", "The onsets rest on HSE06's gap, which is too narrow in such crystals, and leave out excitons, which lower a real edge and so take back much of that error, or reverse it. In our two tests, that gap lay 0.3 and 0.4 eV above the measured edge of absorption.", "Coordinates of k are in the reciprocal axes of the conventional cell.", "The remaining notes are on the crystal's structure and ground state.", "In a crystal of molecules, the gap in r²SCAN+rVV10 was typically 35 to 45% narrower than by G₀W₀ in our tests."], "values": {"refractive_index_at_long_wavelengths": 1.72, "electronic_permittivity": 2.97, "refractive_index_at_589_nm": 1.75, "refractive_index_at_589_nm_by_polarisation": {"at 41° from c": 1.62, "at 43° from a": 1.8, "at 47° from b": 1.83}, "birefringence_at_long_wavelengths": 0.182, "birefringence_at_589_nm": 0.202, "abbe_number": 35, "onset_of_direct_absorption_at_1_per_μm_eV": 4.79, "onset_above_band_gap_eV": 0.04, "onset_of_direct_absorption_at_10_per_μm_eV": 5.1, "direct_absorption_at_589_nm_per_μm": 0, "efficiency_of_an_ideal_solar_cell_0.5_μm_thick_by_direct_absorption_percent": 0.0}, "structure": {"cell": {"a": 7.625, "b": 9.454, "c": 9.601, "alpha": 94.41, "beta": 102.05, "gamma": 97.64}, "sites": [["C", "2i", 0.0183, 0.0173, 0.1954], ["C", "2i", 0.0279, 0.2119, 0.6853], ["C", "2i", 0.0912, 0.9103, 0.2735], ["C", "2i", 0.1323, 0.1317, 0.1622], ["C", "2i", 0.139, 0.1683, 0.5766], ["C", "2i", 0.2027, 0.5438, 0.1204], ["C", "2i", 0.2199, 0.4062, 0.4804], ["C", "2i", 0.2444, 0.8877, 0.9142], ["C", "2i", 0.264, 0.5315, 0.7327], ["C", "2i", 0.2789, 0.9249, 0.3196], ["C", "2i", 0.2811, 0.3011, 0.5877], ["C", "2i", 0.2994, 0.3746, 0.7446], ["C", "2i", 0.3195, 0.1428, 0.21], ["C", "2i", 0.3938, 0.0405, 0.29], ["C", "2i", 0.4848, 0.3739, 0.8399], ["H", "2i", 0.0611, 0.7147, 0.3635], ["H", "2i", 0.0557, 0.141, 0.4682], ["H", "2i", 0.0769, 0.2114, 0.0982], ["H", "2i", 0.0714, 0.3951, 0.4531], ["H", "2i", 0.1131, 0.4886, 0.1801], ["H", "2i", 0.1202, 0.5317, 0.731], ["H", "2i", 0.1686, 0.6508, 0.1056], ["H", "2i", 0.1981, 0.7841, 0.8494], ["H", "2i", 0.2114, 0.882, 1.0192], ["H", "2i", 0.1927, 0.4818, 0.0175], ["H", "2i", 0.2026, 0.0753, 0.608], ["H", "2i", 0.2242, 0.2254, 0.869], ["H", "2i", 0.2711, 0.39, 0.3836], ["H", "2i", 0.335, 0.8436, 0.3818], ["H", "2i", 0.3439, 0.6051, 0.8234], ["H", "2i", 0.3901, 0.9157, 0.9274], ["H", "2i", 0.4056, 0.2323, 0.1825], ["H", "2i", 0.4113, 0.2744, 0.573], ["H", "2i", 0.4604, 0.9506, 0.672], ["O", "2i", 0.1657, 0.998, 0.8425], ["O", "2i", 0.3828, 0.5531, 0.2086], ["O", "2i", 0.4897, 0.6848, 0.0511], ["N", "2i", 0.1623, 0.2949, 0.8071], ["S", "2i", 0.3139, 0.5853, 0.5674]], "relaxed_in": "r²SCAN+rVV10", "starting_structure": "a measured one from the Crystallography Open Database"}, "ground_state": {"method": "r²SCAN+rVV10", "program": "dft", "energy_above_hull_meV_per_atom": 178, "magnetic_order": "none"}, "notes_on_the_results": {"notes": ["Every transition is moved up by 0.95 eV, which makes the least direct gap 4.77 eV, as in HSE06. That is also its band gap, to within 0.02 eV.", "The transition across r²SCAN+rVV10's least direct gap, at a point near k = (−0.49, 0.21, 0.43), is weak: its Kane energy 2|p|²/m is 0.09 eV, as a mean over polarisations. The first transition at that point whose mean Kane energy is 1 eV or more lies 1.01 eV higher.", "Some polarisation reaches 1 per μm at 4.77 eV, and at 5.11 eV all of them do, a spread of 0.34 eV. The first polarisation lies at 29° from b and the last at 48° from c, 75° apart.", "Up to 12 eV, the mean ε₂, smoothed by 0.1 eV, has 5 peaks, of which the lowest in energy and the most prominent are 1.9 at 5.4 eV, 2.7 at 6.2 eV, 2.5 at 6.7 eV and 2.0 at 8.7 eV.", "The remaining notes are on the crystal's structure and ground state.", "Its volume ends 7% smaller than in the measured structure from which it began. The calculation leaves out thermal and zero-point expansion."]}, "run_times": {"this_property": ["HSE06 single point with band energies (78 atoms, 12 k-points, bands at 8 k-points): 54 s on 32 vCPUs (Intel Xeon).", "r²SCAN+rVV10 single point with independent-particle optics (78 atoms, 36 k-points, 281 bands, k·p interpolation between the k-points): 63 s on 16 vCPUs (AMD EPYC).", "r²SCAN+rVV10 single point with independent-particle optics (78 atoms, 36 k-points, 1 k-point for the optics, 112 empty bands): 50 s on 16 vCPUs (Intel Xeon).", "Together these used 59 vCPU-minutes."]}}